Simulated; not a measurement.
{"material": "amorphous SiO₂/largely crystalline HfO₂ with an oxide layer of 75% Ba and 25% B", "family": "dipole layers between amorphous silica and largely crystalline hafnia", "design": {"dopant": "B", "codopant": "Ba", "share": 75}, "added_cations_1e14_per_cm2": {"B": 1.81, "Ba": 5.44}, "method": "Learned potentials made this structure. NEP89 quenched the two films, and PET-MAD relaxed them, and then, with every mass set to 25 u, melted the middle of the stack at 5000 K, held it at 3200 K for 4.5 ps, cooled it to 1400 K in 9 ps and then to 100 K, and relaxed it. r²SCAN in our DFT code at 500 eV (PAW, Γ point, dipole correction) then relaxed it for up to 12 steps, towards 0.12 eV/Å. Atoms tagged 0 stayed where the potentials put them, and those tagged 2 moved as one body. The undoped stacks' and crystalline oxides' values were calculated beforehand in our DFT code, with the same PAW files. A threshold shift is the vacuum step of a blank, which is the same stack with a layer of HfO₂, less this stack's.", "check_against_measurements": {"summary": "This method missed its check against measured shifts twice. At first, against the stack with no layer, only three of La, Al, Y, Mg and Sc had the right sign, where four were asked. The blank was brought in after that, and Ti, Ta, Sr and three lanthanides were tried, the last with Y standing in for them in the melt. Differences between layers were then 0.32 V off (root mean square), where 0.25 was allowed and predicting no change gives 0.44. Against the blank, ten of the 11 shifts were too negative, and two of the three measured as positive weren't reproduced. The most negative shift was about twice the largest reported for it, and for the four new elements with negative measured shifts, differences were no better than predicting none. So the check supports a large change's direction, and not its size. Most measured doses are unknown, and two values are inferred from abstracts. The other elements, and the gap, thickness and energy, are unchecked.", "properties": {"threshold shift": {"bar": "missed, with differences between layers 0.32 V off, where 0.25 was allowed and predicting no change gives 0.44, and two of three measured positive shifts not reproduced", "least_change_taken_as_resolved": "0.75 V"}}}, "limits": "There is no silicon channel, gate metal or fixed charge, and the layer was put at the interface by hand. The potentials have no explicit long-range electrostatics. PET-MAD's energies favour large dipoles more than r²SCAN's do, so it probably exaggerates differences between layers. The slab's free faces can set its gap. The melt's height is fixed by an assumed volume for each oxide, which the added thickness mostly repeats.", "zero_of_the_shifts": "The blank only adds HfO₂ to HfO₂, which should shift nothing, yet its vacuum step lies 0.26 ± 0.05 V from that of the stack with no layer, for an unknown cause. So the zero of these shifts is unsure by about that much, and those from the blank were mostly more negative than the measured ones.", "cells": 127, "threshold_shift_V": {"mean": -1.201, "standard_error": 0.093}, "added_thickness_angstrom": {"mean": 2.842, "standard_error": 0.025}, "slab_gap_r2SCAN_plus_HSE06_opening_eV": {"mean": 4.671, "standard_error": 0.064}, "energy_per_cation_from_crystalline_oxide_eV": {"mean": -1.314, "standard_error": 0.03}, "single_cells_shifts_V": [-0.59, -1.84, -1.0, -1.06, 0.5, -0.24, -1.74, -2.97, -0.35, -0.84, -1.55, -2.65, -2.29, -0.9, -0.92, -1.69, -3.82, -3.65, 0.76, -1.82, -1.28, -2.17, -1.89, 0.55, -0.01, -1.4, -4.35, -0.79, -1.05, -1.27, -0.03, -2.23, -0.7, -1.23, -3.15, -1.62, -1.79, 1.0, -0.8, -0.69, 0.26, -2.82, -0.32, -1.21, -2.04, -0.45, -0.24, -1.07, -0.9, -1.15, -0.77, -1.41, -0.07, 0.06, -1.49, -0.66, -1.52, 0.36, -2.47, -0.59, -1.21, -1.34, -1.44, -2.03, -0.91, -1.19, -3.67, -2.91, -0.96, -0.57, -0.27, 1.1, -0.03, 0.5, -1.93, -1.67, -1.66, -2.33, 0.1, -0.91, -0.14, -2.65, -0.55, -1.44, -1.55, -0.56, -0.1, -0.91, -1.82, 0.0, -1.19, 0.47, -1.25, -1.58, -0.53, -2.65, -1.29, -3.06, -1.33, -1.67, -1.66, -0.49, -0.91, 0.13, -1.95, -0.89, -0.44, -0.19, -1.81, -2.5, -0.86, -3.06, -1.35, -1.48, -1.03, -1.47, -0.64, 0.6, -1.95, -2.13, -1.13, -1.03, -1.77, -0.05, -2.82, -2.2, -0.3], "report": "Means over 127 cells, each ± its standard error. Learned potentials melted, quenched and relaxed them, and r²SCAN relaxed their middles further.\nLeft out: 1 because an atom of the melt reached an outer face.\nThreshold shift from the blank: −1.20 ± 0.09 V. Single cells scatter by 1.04 V, with quartiles of −1.80, −1.19 and −0.54 V.\nThat is a dipole of −0.44 ± 0.03 D for each added cation, counted positive where the hafnia's side is positive.\nFrom the stack with no layer, the shift would be −0.94 ± 0.10 V. The check against measurements didn't settle which zero is better.\nFormal ionic charges on the same atoms, with no electronic screening, would give −1.63 ± 0.35 V from the blank.\nIn 4 of the cells, HSE06 at fixed atoms moves the shift by −0.02 ± 0.01 V. That isn't included.\nNo measured shift was compared for B.\nNo measured shift was compared for Ba.\nB: effective coordination number 2.9, with B–O bonds of 1.37 Å. Of its oxygens, 21% also bind Si and 57% Hf. Its depths have a standard deviation of 1.5 Å.\nBa: effective coordination number 5.3, with Ba–O bonds of 2.69 Å. Of its oxygens, 47% also bind Si and 55% Hf. Its depths have a standard deviation of 2.0 Å.\nAgainst the stack with no layer, Si–O–Si bridges change by −0.2 ± 0.2 a cell, and oxygens on just one Si by +0.5 ± 0.4. Against the blank, whose HfO₂ itself opens about two bridges, they change by +1.9 ± 0.2 and −3.6 ± 0.3.\nThickness added to the stack with no layer: +2.84 ± 0.02 Å. The melt was held 2.88 Å taller, by an assumed 39.6 Å³ for each added cation with its oxygen, so this thickness mostly repeats an input.\nGap of the whole slab: 4.67 ± 0.06 eV, against 5.10 in the blank. It is r²SCAN's mean of 3.72 eV, plus the 0.95 eV that HSE06 adds in 4 of the cells.\nIn r²SCAN the highest filled state lies 94% on O, with 28% in the two unmelted outer layers. In r²SCAN the lowest empty state lies 56% on O, 23% on Hf, 13% on Si, 7% on Ba, with 54% in the two unmelted outer layers. A state's shares are as our DFT code divides it among the atoms, and another division would give other shares.\nEnergy to take in a cation from B₂O₃ (space group 152, relaxed in r²SCAN in VASP) and BaO (space group 225, relaxed in r²SCAN in VASP): −1.31 ± 0.03 eV. It includes what the fast quench leaves in the glass.\nr²SCAN's root mean square force on the melted atoms was 0.29 eV/Å before it relaxed them. The largest force left in a cell has a median of 0.11 eV/Å, and is at most 2.20.", "run_times": ["melt and quench of 2 cells with the learned potential PET-MAD, 64 runs (161 atoms): 2,412 to 5,776 s each on 4 vCPUs (AMD EPYC, Intel Xeon).", "r²SCAN relaxation in our DFT code, 127 runs (161 atoms): 145 to 1,361 s each on 16 vCPUs (AMD EPYC, Intel Xeon).", "HSE06 single point in our DFT code, 4 runs (161 atoms): 415 to 1,049 s each on 16 vCPUs (AMD EPYC, Intel Xeon)."]}